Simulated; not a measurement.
{"formula": "CsGaSe3", "space_group": "P2_1/c", "property": "point defect", "of": {"defect": "N on Se's site", "site": ["Se", "4e", 0.0508, 0.6757, 0.8632]}, "method": {"name": "r²SCAN+rVV10 supercell at one k-point, searched from several starting structures in PBEsol, corrected for its size, and set against HSE06's band edges", "program": "VASP 6.6.1, with our DFT code for the band edges and the permittivity, our DFT code for the search for higher spins, and pydefect 0.10.1 for the correction", "known_error": "Twenty-four acceptors' levels were 0.26 eV from measured ones on average, and mostly too deep; formation energies were 0.5 eV off for Schottky and Frenkel pairs, nearly all in halides, and a like calculation of neutral oxygen vacancies was 0.8 eV off."}, "notes": ["N₂ is taken as no richer than at 1000 K and 1 bar, and all else is at 0 K.", "The remaining notes are on the crystal's structure and ground state.", "The gap in r²SCAN+rVV10 is typically 20 to 30% too narrow, by our tests."], "caution": "Some of these results are doubtful; see the notes after them.", "values": {"host_band_gap_eV": 2.73, "stable_charges": null, "transition_levels": [{"charges": "0/-1", "above_valence_band_eV": null, "below_conduction_band_eV": null}], "formation_energy_with_fermi_level_at_valence_band_top_eV": {"+1": null, "0": 3.45, "-1": 5.07}, "formation_energy_with_fermi_level_in_mid_gap_eV": 3.45, "growth_for_these_energies": {"favours_the_defect": "most", "chemical_potentials_from_elements_at_0_K_eV": {"N": -1.03, "Se": 0.0}, "in_equilibrium_with": ["N₂ gas at 1000 K and 1 bar", "elemental Se"]}, "unpaired_electrons": {"0": 1, "-1": 0}}, "structure": {"cell": {"a": 7.633, "b": 12.934, "c": 6.677, "beta": 105.87}, "sites": [["Cs", "4e", 0.2432, 0.0803, 0.2081], ["Ga", "4e", 0.321, 0.7268, 0.3588], ["Se", "4e", 0.0508, 0.6757, 0.8632], ["Se", "4e", 0.2112, 0.5747, 0.153], ["Se", "4e", 0.5025, 0.6702, 0.6908]], "relaxed_in": "r²SCAN+rVV10", "starting_structure": "a measured one from the Crystallography Open Database"}, "ground_state": {"method": "r²SCAN+rVV10", "program": "our DFT code", "energy_above_hull_meV_per_atom": 5, "magnetic_order": "none"}, "notes_on_the_results": {"notes": ["Charges from +1 to −1 were calculated, in a supercell of 60 atoms whose images lie 11.4 Å apart. There, at one mean-value k-point, away from Γ, VASP relaxed eleven defect structures with PBEsol, and then, with r²SCAN+rVV10, the best at each charge that the defect held. A relaxation stops, often at its first step in the second functional, once it is predicted to gain under 4 meV more in the first or 8 meV in the second, and that gain is counted. One that runs out of steps may have up to 50 meV left. The size correction (after Kumagai and Oba) uses a static permittivity of 6.8 to 10.6 by axis. Of three sites it is on the one that is lowest at a charge of −1, by 0.14 and 0.28 eV in PBEsol. Its other charges were started only there, and on another site its levels may differ.", "Aligned by the mean electrostatic potential, HSE06's valence-band top lies 0.34 eV below r²SCAN+rVV10's, and its conduction-band bottom 0.34 eV above r²SCAN+rVV10's, whose gap is 2.05 eV with the supercell's settings. Unless it is said below, a deep level stays put while those edges move, so its depth changes by that edge's shift.", "It isn't known whether the defect can turn positive.", "At a charge of −1, it has 2 Se at 1.94 to 2.05 Å and 1 Ga at 1.95 Å, where Se had 1 Se at 2.38 Å and 1 Ga at 2.42 Å, and lies 0.9 Å off the site, and one Se atom has moved 1.0 Å towards the defect's site. At a charge of 0, with one unpaired electron and 71% of the atoms' spin on one N, it has 1 Se at 1.80 Å and 1 Ga at 1.92 Å, where Se had 1 Se at 2.38 Å and 1 Ga at 2.42 Å, and lies 0.8 Å off the site.", "These energies put the crystal 5 meV per atom above its competing phases of other formulas, which is within the functional's error, so it is taken as level with them, which narrows the chemical potentials' range or fixes them.", "Where a closed shell's last filled and first empty orbitals lay close in energy and were at least partly localised, our DFT code relaxed it in r²SCAN+rVV10 both without spin and as a triplet. For the charge of +1, where they lay 0.12 eV apart, the triplet puts a hole into the valence band, and so isn't counted as a state of the defect; its total energy is 0.10 eV lower than the closed shell's. With the true, wider gap the defect might hold such a triplet, so the spin at +1 is unsure in r²SCAN+rVV10. No state with opposed spins and no net moment was sought.", "Only the nearest neighbours are listed, so longer bonds may be left out. HSE06 often makes so wide a gap too narrow, by a few tenths of an eV or, in the widest, by over 2 eV, so levels may lie further from one edge or both than is given, and one just inside the true gap may be missed. The edges' error also passes into the formation energies of charged states, and of those with a shallow or localised carrier.", "At one or more charges, the potentials at the distant atoms, on which the correction for the supercell's size is aligned, disagree among themselves. So that correction is unusually uncertain there, and the values that it's likeliest to spoil aren't given.", "With two or more holes, this defect may have a lower structure than the search found, since the atoms around it can then bond or move in more ways than were tried. So the values that this is likeliest to change aren't given, and the others are for the structures that were found."]}, "run_times": {"this_property": ["Our DFT code, r²SCAN single point (20 atoms, 20 k-points): 20 s on 4 vCPUs (AMD EPYC).", "Our DFT code, r²SCAN single point (20 atoms, 60 k-points): 9 s on 16 vCPUs (AMD EPYC).", "Our DFT code, r²SCAN single point with band energies, 4 runs (20 atoms): from 15 s (20 k-points, bands at 27 k-points) to 37 s (40 k-points, bands at 4 k-points) on 16 vCPUs, summing to 91 s.", "Our DFT code, HSE06 single point with band energies (20 atoms, 18 k-points, bands at 3 k-points): 3.3 min on 32 vCPUs (Intel Xeon).", "Our DFT code, r²SCAN DFPT Γ-point phonons, permittivity and Born charges with their ground state (20 atoms, 32 k-points, further k-points of its own for the field's response): 3.2 min on 16 vCPUs (Intel Xeon).", "pydefect, finite-size charge corrections, 12 runs: 2 to 5 s each on 4 vCPUs, summing to 33 s.", "Our DFT code, r²SCAN+rVV10 relaxation of a supercell's atoms, to compare its spins (60 atoms, 1 k-point, 3 steps): 3.6 min on 4 vCPUs (Intel Xeon).", "Our DFT code, r²SCAN+rVV10 relaxation of a supercell's atoms, to compare its spins (60 atoms, 1 k-point, spin-polarised, 5 steps): 5.8 min on 16 vCPUs (Intel Xeon).", "Its runs, timed or not, include those on the perfect crystal, and any on an element, but not those behind its hull of competing phases."]}}